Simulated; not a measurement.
{"material": "amorphous Si₃₆Al₃₅Y₂₉ oxide", "nominal_atomic_percent": {"Al": 13.06, "O": 62.69, "Si": 13.43, "Y": 10.82}, "how_its_cells_were_made": "The learned potential PET-MAD-S 1.6 cooled 6 melts of about 100 atoms (starting temperature 3600 to 4000 K) at 79 to 89 K/ps, with its pressure corrected to DFT's, to 45% of their starting temperature, and then to 300 K in a few ps. VASP, in r²SCAN+rVV10 without spin, then relaxed each glass's atoms and volume at 0 K. Springs kept the hot anions from pairing. So fast a quench leaves more disorder than a real glass has, and the composition may really crystallise or unmix.", "cell": "Number 6 of 6. One cell's values scatter about the glass's.", "atoms_in_the_cell": {"Al": 14, "O": 64, "Si": 14, "Y": 10}, "structure": {"method": "A learned potential's quench, last relaxed in r²SCAN+rVV10 by our DFT code.", "cubic_cell_side_angstrom": 10.907, "positions_angstrom": {"Al": [[0.74, 10.48, 10.12], [1.84, 7.78, 8.91], [1.61, 7.73, 5.69], [0.25, 6.39, 3.77], [9.04, 4.4, 3.68], [1.58, 2.53, 10.4], [7.13, 4.28, 8.79], [0.92, 4.25, 5.69], [0.36, 1.01, 7.8], [6.04, 0.28, 10.44], [4.64, 2.38, 9.1], [3.7, 3.03, 5.92], [9.33, 6.36, 8.91], [6.2, 8.16, 0.81]], "O": [[2.46, 5.9, 0.92], [10.0, 2.01, 7.19], [0.94, 8.17, 7.36], [5.2, 7.08, 10.62], [0.84, 4.72, 3.08], [0.7, 3.98, 9.82], [8.0, 1.97, 5.38], [3.68, 10.6, 2.64], [3.2, 3.03, 9.97], [3.94, 10.35, 7.08], [7.47, 4.37, 4.46], [8.45, 9.02, 3.6], [5.39, 6.1, 7.2], [7.44, 0.04, 0.57], [5.86, 0.99, 8.85], [0.95, 8.66, 10.12], [5.44, 9.5, 10.56], [9.22, 3.99, 1.92], [2.35, 9.5, 5.14], [1.47, 3.91, 7.3], [0.45, 7.08, 1.94], [9.19, 1.97, 0.25], [7.26, 3.72, 7.14], [5.43, 1.6, 2.84], [0.99, 2.79, 1.11], [6.11, 8.29, 8.37], [9.07, 0.51, 2.49], [9.97, 6.2, 10.51], [2.99, 2.23, 2.78], [4.58, 3.99, 1.52], [5.76, 10.21, 4.74], [3.62, 0.99, 5.01], [10.13, 3.59, 4.98], [9.41, 6.08, 3.72], [2.12, 0.02, 0.32], [5.81, 8.59, 2.44], [8.17, 4.07, 10.2], [2.56, 8.69, 1.59], [1.08, 10.78, 2.73], [7.86, 7.92, 0.72], [10.41, 5.45, 7.92], [3.48, 8.29, 9.0], [7.57, 6.04, 8.59], [10.45, 1.12, 4.71], [0.5, 8.04, 4.33], [9.46, 8.09, 8.62], [0.96, 1.26, 9.42], [7.61, 7.39, 6.31], [2.85, 6.81, 3.26], [10.11, 10.43, 0.23], [1.01, 5.95, 5.38], [5.52, 2.67, 5.38], [9.79, 9.49, 6.22], [5.07, 1.59, 0.25], [3.97, 4.76, 5.39], [1.56, 0.69, 6.62], [2.01, 6.0, 8.93], [5.53, 3.92, 9.37], [6.98, 2.96, 1.43], [2.12, 3.2, 4.91], [10.77, 10.32, 8.45], [4.08, 2.29, 7.43], [5.4, 6.81, 4.61], [3.33, 7.31, 5.98]], "Si": [[4.95, 8.31, 9.51], [5.42, 2.6, 1.47], [6.99, 3.3, 5.61], [2.1, 7.18, 1.87], [0.89, 4.86, 8.47], [6.71, 7.01, 7.55], [8.35, 3.29, 0.67], [4.5, 6.22, 5.83], [2.28, 10.29, 1.76], [10.36, 8.99, 7.6], [9.62, 2.1, 5.65], [9.0, 0.5, 0.89], [2.78, 10.75, 6.07], [3.95, 1.12, 3.39]], "Y": [[7.02, 10.47, 3.01], [3.08, 4.56, 3.2], [0.8, 2.12, 3.13], [3.93, 5.08, 10.38], [0.23, 4.89, 0.89], [9.9, 8.15, 0.41], [4.25, 8.66, 4.07], [10.34, 9.9, 4.16], [7.57, 7.22, 4.22], [5.59, 0.62, 6.61]]}}, "density": {"method": "The volume that VASP's r²SCAN+rVV10 gave after the learned potential's quench.", "known_error": "It was 4% from the measured density (root mean square) in 45 oxide glasses and dense films.", "g_per_cm3": 3.43}, "thermal_conductivity": {"method": "Calculated by the harmonic theory of Allen and Feldman, in r²SCAN+rVV10 without spin, by our plane-wave PAW DFT code. That relaxed the cell's atoms again at its volume, to 0.003 eV/Å, and found its force constants by perturbation theory, at 500 eV and Γ. They were interpolated to 4×4×4 wavevectors, with the long-ranged forces of the Born charges. A mode's diffusivity sums its couplings to the others by the heat flux, and we gave that sum's delta function a Gaussian's standard deviation of 1.3 meV, which is four spacings of the lower half of the modes. The modes have Bose–Einstein statistics, and the structure is frozen at every temperature. Anharmonicity, the long free paths of sound waves, any electrons' heat and a film's interfaces are left out.", "known_error": "It usually reads low, and it failed its check on films. For about 55 bulk oxide glasses at room temperature, it gave a median 0.8 of the measured value, and 0.65 to 1.1 for eight in ten. About a quarter of those were measured as diffusivities, which we multiplied by our own heat capacities. For 19 oxide and nitride films the median was 0.8 too, but that range was 0.5 to 1.6, and it predicted the changes between one laboratory's films no better than assuming none. In–Zn and In–Ga–Zn oxides read 0.45 to 0.75, and no oxide of Hf or Zr could be checked. Other temperatures are nearly unchecked, and the cold values can be much lower still, as Si₃N₄'s was at 100 K.", "at_300_k_w_per_m_k": 0.94, "along_x_y_and_z_at_300_k_w_per_m_k": [0.908, 0.993, 0.92], "by_temperature_w_per_m_k": {"100 K": 0.452, "150 K": 0.643, "200 K": 0.777, "250 K": 0.871, "300 K": 0.94, "400 K": 1.03, "500 K": 1.08, "600 K": 1.11}}, "dielectric_response": {"method": "Perturbation theory in r²SCAN+rVV10 by our DFT code, on a shifted 2×2×2 mesh, with the ions' part from the harmonic modes at Γ. One soft mode can dominate that part in a cell.", "known_error": "These weren't themselves checked against measurements. In 356 oxide cells both constants were a median 2% above those of a method in VASP, whose static constant erred by about 25% against measured oxides. That one was 1.6 to 1.8 times too high for five of nine films with much La or Zr, and only 0.4 to 0.6 of the four highest measured constants, those of Nb₂O₅, SrTa₂O₆, LaLuO₃ and a bismuth borate.", "electronic_dielectric_constant": 2.86, "static_dielectric_constant": 8.88, "mean_born_charges_e": {"Al": 2.81, "O": -1.87, "Si": 3.19, "Y": 3.57}}, "run_times": ["r²SCAN+rVV10 relaxation, perturbation theory with a field and Allen–Feldman sums in our DFT code (102 atoms): 455 s on 16 vCPUs (AMD EPYC)."]}